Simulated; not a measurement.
{"material": "amorphous Al₅₀Si₅₀ oxynitride with 35% N", "nominal_atomic_percent": {"Al": 20.09, "N": 20.94, "O": 38.89, "Si": 20.09}, "how_its_cells_were_made": "The learned potential PET-MAD-S 1.6 cooled 6 melts of about 102 atoms (starting temperature 3800 to 4300 K) at 84 to 94 K/ps, with its pressure corrected to DFT's, to 45% of their starting temperature, and then to 300 K in a few ps. VASP, in r²SCAN+rVV10 without spin, then relaxed each glass's atoms and volume at 0 K. Springs kept the hot anions from pairing. So fast a quench leaves more disorder than a real glass has, and the composition may really crystallise or unmix.", "cell": "Number 5 of 6. One cell's values scatter about the glass's.", "atoms_in_the_cell": {"Al": 21, "N": 21, "O": 40, "Si": 20}, "structure": {"method": "A learned potential's quench, last relaxed in r²SCAN+rVV10 by our DFT code.", "cubic_cell_side_angstrom": 10.641, "positions_angstrom": {"Al": [[7.69, 8.31, 7.25], [3.25, 2.02, 0.45], [7.45, 10.31, 3.75], [0.59, 8.8, 2.36], [8.69, 7.3, 10.07], [6.26, 2.77, 7.35], [9.9, 0.67, 3.04], [4.27, 8.86, 6.66], [8.08, 2.05, 1.43], [7.6, 4.93, 0.91], [10.63, 3.29, 0.59], [4.06, 2.06, 4.76], [1.63, 9.94, 8.0], [3.8, 7.21, 9.23], [0.89, 2.21, 8.42], [10.43, 7.9, 7.41], [8.81, 4.01, 9.04], [7.26, 5.13, 6.27], [9.96, 0.05, 6.28], [4.29, 1.05, 8.07], [1.03, 0.4, 0.35]], "N": [[5.9, 4.34, 1.16], [3.81, 8.79, 2.44], [10.37, 10.24, 1.46], [6.17, 0.91, 7.99], [6.68, 0.79, 5.01], [4.5, 2.38, 6.72], [8.06, 0.37, 2.24], [6.99, 2.75, 2.84], [5.1, 6.04, 9.67], [3.58, 6.06, 1.35], [4.64, 3.62, 3.9], [8.3, 0.71, 10.34], [8.37, 10.61, 7.33], [9.44, 10.2, 4.51], [7.58, 8.49, 3.61], [1.58, 8.26, 0.93], [0.11, 3.88, 5.3], [0.41, 1.45, 6.79], [8.04, 8.5, 0.72], [8.17, 6.16, 2.16], [7.84, 5.61, 9.78]], "O": [[2.49, 2.73, 5.41], [8.88, 4.73, 7.26], [8.95, 8.09, 8.49], [3.69, 4.92, 6.1], [1.02, 0.5, 9.19], [1.54, 9.56, 3.59], [2.1, 3.41, 7.87], [8.94, 8.07, 6.01], [0.6, 1.86, 3.97], [5.81, 7.23, 1.92], [10.11, 7.52, 3.52], [7.09, 3.29, 5.79], [10.43, 3.26, 9.37], [2.7, 0.06, 0.85], [9.88, 2.36, 2.12], [0.93, 4.73, 0.95], [10.3, 6.79, 10.38], [6.26, 4.47, 7.78], [3.62, 0.58, 4.0], [7.87, 2.59, 8.46], [3.71, 1.64, 9.51], [3.88, 7.53, 7.59], [1.39, 2.14, 0.56], [10.1, 4.64, 2.98], [1.1, 8.36, 8.79], [0.24, 6.34, 6.77], [3.72, 8.89, 5.08], [8.87, 5.67, 4.98], [8.93, 2.25, 4.38], [8.65, 3.55, 0.44], [3.35, 10.25, 7.52], [2.19, 6.3, 9.81], [6.91, 6.74, 7.48], [6.17, 9.22, 6.65], [0.46, 9.42, 6.77], [6.1, 5.66, 5.12], [4.02, 6.38, 3.89], [3.85, 8.65, 10.22], [4.45, 2.14, 1.69], [3.38, 4.06, 0.02]], "Si": [[4.29, 7.14, 2.49], [0.9, 2.4, 5.54], [1.06, 7.5, 10.18], [7.82, 0.95, 8.75], [3.22, 3.52, 6.74], [6.81, 0.12, 6.59], [7.29, 2.35, 4.46], [7.36, 7.68, 2.11], [4.64, 5.13, 4.74], [3.17, 9.68, 3.81], [5.41, 3.23, 2.4], [2.33, 5.26, 0.52], [4.69, 5.13, 0.38], [6.46, 5.78, 8.76], [9.06, 8.55, 4.45], [10.03, 5.13, 6.15], [8.62, 10.12, 0.88], [3.1, 9.11, 0.92], [10.14, 3.19, 3.73], [9.27, 5.96, 3.36]]}}, "density": {"method": "The volume that VASP's r²SCAN+rVV10 gave after the learned potential's quench.", "known_error": "It was 4% from the measured density (root mean square) in 45 oxide glasses and dense films.", "g_per_cm3": 2.84}, "thermal_conductivity": {"method": "Calculated by the harmonic theory of Allen and Feldman, in r²SCAN+rVV10 without spin, by our plane-wave PAW DFT code. That relaxed the cell's atoms again at its volume, to 0.003 eV/Å, and found its force constants by perturbation theory, at 500 eV and Γ. They were interpolated to 4×4×4 wavevectors, with the long-ranged forces of the Born charges. A mode's diffusivity sums its couplings to the others by the heat flux, and we gave that sum's delta function a Gaussian's standard deviation of 1.6 meV, which is four spacings of the lower half of the modes. The modes have Bose–Einstein statistics, and the structure is frozen at every temperature. Anharmonicity, the long free paths of sound waves, any electrons' heat and a film's interfaces are left out.", "known_error": "It usually reads low, and it failed its check on films. For about 55 bulk oxide glasses at room temperature, it gave a median 0.8 of the measured value, and 0.65 to 1.1 for eight in ten. About a quarter of those were measured as diffusivities, which we multiplied by our own heat capacities. For 19 oxide and nitride films the median was 0.8 too, but that range was 0.5 to 1.6, and it predicted the changes between one laboratory's films no better than assuming none. In–Zn and In–Ga–Zn oxides read 0.45 to 0.75, and no oxide of Hf or Zr could be checked. Other temperatures are nearly unchecked, and the cold values can be much lower still, as Si₃N₄'s was at 100 K.", "at_300_k_w_per_m_k": 1.21, "along_x_y_and_z_at_300_k_w_per_m_k": [1.09, 1.26, 1.3], "by_temperature_w_per_m_k": {"100 K": 0.488, "150 K": 0.758, "200 K": 0.959, "250 K": 1.11, "300 K": 1.21, "400 K": 1.36, "500 K": 1.45, "600 K": 1.5}}, "dielectric_response": {"method": "Perturbation theory in r²SCAN+rVV10 by our DFT code, on a shifted 2×2×2 mesh, with the ions' part from the harmonic modes at Γ. One soft mode can dominate that part in a cell.", "known_error": "These weren't themselves checked against measurements. In 356 oxide cells both constants were a median 2% above those of a method in VASP, whose static constant erred by about 25% against measured oxides. That one was 1.6 to 1.8 times too high for five of nine films with much La or Zr, and only 0.4 to 0.6 of the four highest measured constants, those of Nb₂O₅, SrTa₂O₆, LaLuO₃ and a bismuth borate.", "electronic_dielectric_constant": 3.02, "static_dielectric_constant": 7.6, "mean_born_charges_e": {"Al": 2.79, "N": -2.18, "O": -1.86, "Si": 3.08}}, "run_times": ["r²SCAN+rVV10 relaxation, perturbation theory with a field and Allen–Feldman sums in our DFT code (102 atoms): 404 s on 16 vCPUs (AMD EPYC)."]}